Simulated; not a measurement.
{"formula": "Cs2RbCoF6", "space_group": "Immm", "property": "Bader charges", "method": {"name": "r²SCAN+U (U = 2.3 eV on Co), with Bader's analysis of the density", "program": "our DFT code", "known_error": "In our tests on over 100 crystals, our DFT code's and VASP's mean charges of an element differed by 0.01 e in the median, and by about 0.3 e at most, in perchlorates, where our DFT code's match a calculation with all the electrons."}, "notes": ["A Bader charge is not an oxidation state: in a salt it's usually smaller, and in an alloy it also counts how the atoms share the space.", "Our own script averages the atoms' charges, and gives any maximum of the density on a bond between two like atoms of a non-metal or metalloid to those atoms.", "The remaining notes are on the crystal's structure and ground state.", "In our tests on five chlorides and bromides, the gap in r²SCAN with a U was up to 1.5 eV too narrow. We have tested no fluoride, whose gap may be several eV too narrow.", "r²SCAN+U can choose the wrong magnetic order, or give one to a crystal that really has none.", "With a U, an order of the d orbitals can distort a crystal far more than it really does."], "structure": {"cell": {"a": 6.453, "b": 6.498, "c": 9.23}, "sites": [["Cs", "4i", 0, 0, 0.2504], ["Rb", "2b", 0, 0.5, 0.5], ["Co", "2d", 0.5, 0, 0.5], ["F", "4j", 0.5, 0, 0.2888], ["F", "8n", 0.2064, 0.2888, 0]], "relaxed_in": "r²SCAN+U (U = 2.3 eV on Co)", "starting_structure": "a calculated one from the Open Quantum Materials Database"}, "values": {"mean_charges_e": {"Cs": 0.93, "Rb": 0.9, "Co": 1.99, "F": -0.79}, "mean_basin_volumes_Å3": {"Cs": 35.0, "Rb": 23.2, "Co": 7.2, "F": 15.5}}, "ground_state": {"method": "r²SCAN+U", "program": "our DFT code", "energy_above_hull_meV_per_atom": 0, "magnetic_order": "antiferromagnetic"}, "notes_on_the_results": {"notes": ["The remaining notes are on the crystal's structure and ground state.", "The crystal's structure is within 0.1 Å of space group Fm-3m.", "The crystal's relaxation began in space group Fm-3m with 10 atoms in the primitive cell, and didn't keep that symmetry."]}, "run_times": {"this_property": ["Our DFT code, r²SCAN+U single point with Bader charges (20 atoms, 108 k-points, spin-polarised): 30 s on 16 vCPUs (Intel Xeon)."]}}